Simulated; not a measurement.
{"formula": "Cs2SnBrCl3", "space_group": "I4mm", "property": "spin–orbit splittings at the band edges", "method": {"name": "r²SCAN with spin–orbit coupling", "program": "dft", "known_error": "In our tests on 11 semiconductors with no atom heavier than tellurium, r²SCAN's split-off energies were typically 5% under the measured ones (in Carrier and Wei, arXiv:cond-mat/0403409), while its gaps are usually too narrow, and its spin splittings have had only one test against measurement (Sakano et al., arXiv:1205.3005)."}, "notes": ["The bands, and so the gap, were made self-consistent with spin–orbit coupling, with no atom moved.", "Coordinates of k are in the reciprocal axes of the conventional cell.", "The remaining notes are on the crystal's structure and ground state.", "The gap of a halide in r²SCAN+rVV10 is typically 25 to 35% too narrow, by our tests.", "With spin–orbit coupling a gap in r²SCAN+rVV10 is usually too narrow, so it needn't be nearer the real one than the gap without."], "structure": {"cell": {"a": 5.498, "c": 17.568}, "sites": [["Cs", "2a", 0, 0, 0], ["Cs", "2a", 0, 0, 0.2764], ["Sn", "2a", 0, 0, 0.6309], ["Br", "2a", 0, 0, 0.8017], ["Cl", "2a", 0, 0, 0.4738], ["Cl", "4b", 0, 0.5, 0.1336]], "relaxed_in": "r²SCAN+rVV10", "starting_structure": "a calculated one from the Open Quantum Materials Database"}, "values": {"r²SCAN_gap_without_the_coupling_eV": 1.62, "r²SCAN_gap_with_the_coupling_eV": 1.44, "valence_top_at": "zone-boundary point k = (0.5, 0.5, 0)", "conduction_bottom_at": "zone-boundary point k = (0.5, 0.5, 0)", "valence_spin_splitting_meV": 0, "valence_spin_splitting_coefficient_α_eV_Å": "under 0.05", "conduction_spin_splitting_meV": 0, "conduction_spin_splitting_coefficient_α_eV_Å": "under 0.05"}, "ground_state": {"method": "r²SCAN+rVV10", "program": "dft", "energy_above_hull_meV_per_atom": 24, "magnetic_order": "none"}, "notes_on_the_results": {"notes": ["Without the coupling, neither edge is a threefold level that lies clear of the other bands, so no split-off energy is given.", "Spins at the valence edge: the band's two branches lie within 1 meV of each other. Near the zone-boundary point k = (0.5, 0.5, 0) they have no splitting that is linear in k, or one with a coefficient under 0.05 eV Å. The fit gives about 0.022, which is too small to be resolved here.", "Spins at the conduction edge: the band's two branches lie within 1 meV of each other. Near the zone-boundary point k = (0.5, 0.5, 0) they have no splitting that is linear in k, or one with a coefficient under 0.05 eV Å. The fit gives about 0.008, which is too small to be resolved here."]}, "run_times": {"this_property": ["r²SCAN single point, 2 runs (7 atoms): 9 s (36 k-points) and 12 s (147 k-points) on 4 vCPUs (Intel Xeon).", "r²SCAN single point with band energies, 2 runs (7 atoms, 36 k-points): 14 s (bands at 16 k-points) and 18 s (bands at 51 k-points) on 4 vCPUs (Intel Xeon).", "r²SCAN+SOC single point with band energies (7 atoms, 36 k-points, with a search for the band edges over many further k-points): 24 s on 16 vCPUs (Intel Xeon).", "Together these used 9.9 vCPU-minutes."]}}